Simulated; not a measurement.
{"formula": "LuPO4", "space_group": "I4_1/amd", "property": "the elastic constants, and the bulk, shear and Young's moduli", "method": {"name": "small strains, starting from the crystal as relaxed in rVV10", "program": "VASP 6.6.1", "run_in": "rVV10", "as_run": ["VASP strained the relaxed crystal, in rVV10."], "in_general": "The cell is strained slightly along each independent direction, its atoms are relaxed, and the elastic constants are read from the stresses, in the ground state's own method and magnetic order. The moduli are Hill's means for a dense polycrystal at 0 K. They say how a perfect crystal gives at first, and nothing of when it yields or breaks. Our DFT code, VASP or ABINIT gives the forces and stresses, and our own scripts fit the constants to them. Outside our DFT code they also relax the atoms, and they correct VASP's stress for its cutoff."}, "notes": ["VASP strained the relaxed crystal, in rVV10."], "caution": "Some of these results are doubtful; see the notes after them.", "structure": {"origin_choice": 2, "cell": {"a": 6.858, "c": 6.042}, "sites": [["Lu", "4a", 0, 0.75, 0.125], ["P", "4b", 0, 0.25, 0.375], ["O", "16h", 0, 0.0732, 0.2128]], "relaxed_in": "rVV10", "starting_structure": "a measured one from the Crystallography Open Database"}, "values": {"bulk_modulus_in_GPa": 153, "shear_modulus_in_GPa": 70, "Young's_modulus_in_GPa": 183}, "notes_on_the_results": {"notes": ["Elastic constants in GPa (atoms relaxed under strains of about 1%, x along a and y in the plane of a and b): C₁₁ = 291, C₁₂ = 30.2, C₁₃ = 101, C₃₃ = 365, C₄₄ = 78.9, C₆₆ = 22.1.", "A polycrystal, by Hill's mean: bulk modulus 153 GPa, shear modulus 70.2 GPa, Young's modulus 183 GPa, Poisson's ratio 0.30. The crystal is so anisotropic that the mean is only a rough guide, since Reuss's and Voigt's bounds put the shear modulus between 56.9 and 83.6 GPa."]}, "run_times": {"this_calculation": ["The learned potential PET-OMat, finite-difference Hessian to precondition DFT's relaxation, 4 runs (12 atoms): 9 to 12 s each on 4 vCPUs (Intel Xeon), summing to 41 s.", "VASP, rVV10 relaxation in a fixed cell for the elastic constants, 4 runs (12 atoms, 5×5×5 k-mesh): from 2.6 min (2 steps) to 5.9 min (4 steps) on 16 vCPUs, summing to 16 min.", "Together these used 4.4 vCPU-hours."]}}